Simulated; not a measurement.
{"formula": "AuHfF6", "space_group": "I4/mmm", "property": "phonon spectrum", "method": {"name": "harmonic phonons by finite displacements in r²SCAN", "program": "Our DFT code for the forces and phonopy 4.13 for the interpolation, with our own scripts for the force constants and sums", "known_error": "In our tests of r²SCAN, 11 of 136 crystals with a measured structure had an imaginary mode, and in 7 crystals whose lowest mode was at 20i to 73i cm⁻¹, VASP's lay within 9 cm⁻¹ of it."}, "notes": ["The force constants are from frozen waves at 4 distinct wavevectors, on a superlattice that is at least 11 Å across.", "The LO–TO splitting is from Born charges and ε∞ found by perturbation theory in our DFT code with PBEsol+U, on the crystal as relaxed in PBEsol+U, with a U of 2.5 eV on Au, so the longitudinal modes and the highest frequency are less sure than the rest.", "The zone's boundary is listed only where a wave doubles the cell.", "The dispersion's lines are in the reciprocal axes of the conventional cell, and run from Γ up to the wave that doubles the primitive cell. A point with * is interpolated, which is least sure for the lowest branches, and can make a real mode imaginary. At ζ = 0 the longitudinal modes have their shift for that direction.", "A negative frequency is an imaginary one.", "Wavevectors q are in the reciprocal axes of the conventional cell.", "The values leave out spin–orbit coupling.", "The remaining notes are on the crystal's structure and ground state.", "r²SCAN can choose the wrong magnetic order, or give one to a crystal that really has none."], "caution": "Some of these results are doubtful; see the notes after them.", "structure": {"cell": {"a": 6.139, "c": 8.225}, "sites": [["Au", "2a", 0, 0, 0], ["Hf", "2b", 0, 0, 0.5], ["F", "4e", 0, 0, 0.2532], ["F", "8h", 0.2714, 0.2714, 0]], "relaxed_in": "r²SCAN", "starting_structure": "a calculated one from the Alexandria database"}, "values": {"has_imaginary_modes": true, "most_imaginary_frequency_cm-1": -155, "most_imaginary_at": "q = (1/2, 0, 1/2)", "highest_frequency_cm-1": 657, "optical_frequencies_at_gamma_cm-1": [-42, -42, -30, 87, 100, 100, 137, 144, 144, 186, 186, 204, 205, 205, 214, 368, 476, 476, 492, 494, 656], "frequencies_at_zone_boundary_cm-1": {"q = (1/2, 0, 1/2)": [-155, 21, 64, 70, 70, 83, 100, 105, 110, 112, 115, 141, 173, 174, 205, 207, 210, 220, 279, 454, 510, 525, 593, 644], "q = (1/2, 1/2, 0)": [-42, -25, 15, 24, 50, 60, 99, 111, 114, 133, 134, 147, 184, 190, 207, 208, 214, 221, 464, 477, 481, 492, 577, 629], "q = (0, 0, 1)": [-29, 41, 46, 46, 60, 60, 96, 98, 98, 134, 134, 143, 184, 184, 201, 201, 219, 235, 367, 478, 478, 491, 606, 625]}, "dispersion_cm-1": {"(ζ, 0, 0)": {"ζ = 0": [-42, -42, -30, 0, 0, 0, 87, 100, 115, 137, 144, 152, 186, 200, 204, 205, 205, 214, 368, 476, 492, 494, 584, 656], "ζ = 1/4*": [-66, -34, -30, -10, -9, 55, 88, 90, 112, 137, 138, 148, 184, 196, 202, 202, 214, 215, 324, 492, 494, 509, 592, 657], "ζ = 1/2*": [-113, -6, 22, 23, 38, 88, 89, 91, 99, 132, 137, 143, 186, 191, 195, 202, 219, 223, 297, 491, 492, 530, 604, 651], "ζ = 3/4*": [-50, -12, 27, 50, 59, 71, 88, 95, 100, 131, 137, 139, 186, 187, 195, 200, 220, 231, 324, 483, 491, 510, 608, 634], "ζ = 1": [-29, 41, 46, 46, 60, 60, 96, 98, 98, 134, 134, 143, 184, 184, 201, 201, 219, 235, 367, 478, 478, 491, 606, 625]}, "(ζ, ζ, 0)": {"ζ = 0": [-42, -42, -30, 0, 0, 0, 87, 100, 115, 137, 144, 152, 186, 200, 204, 205, 205, 214, 368, 476, 492, 494, 584, 656], "ζ = 1/8*": [-42, -33, -25, -6, -6, 27, 88, 100, 112, 137, 144, 145, 186, 198, 200, 205, 210, 214, 365, 476, 492, 494, 591, 656], "ζ = 1/4*": [-42, -16, -7, 1, 30, 64, 90, 98, 103, 135, 136, 146, 187, 192, 206, 206, 212, 213, 378, 476, 492, 493, 597, 652], "ζ = 3/8*": [-42, -23, 15, 18, 54, 67, 96, 101, 110, 133, 135, 147, 187, 189, 208, 209, 214, 215, 424, 477, 489, 492, 589, 638], "ζ = 1/2": [-42, -25, 15, 24, 50, 60, 99, 111, 114, 133, 134, 147, 184, 190, 207, 208, 214, 221, 464, 477, 481, 492, 577, 629]}, "(0, 0, ζ)": {"ζ = 0": [-42, -42, -30, 0, 0, 0, 87, 100, 100, 144, 144, 166, 186, 186, 205, 205, 214, 216, 368, 476, 476, 494, 619, 656], "ζ = 1/4*": [-33, -33, -30, 8, 8, 65, 89, 101, 101, 135, 135, 164, 183, 183, 208, 208, 208, 214, 353, 466, 466, 490, 619, 649], "ζ = 5/12*": [-42, -42, -30, 51, 51, 91, 99, 102, 102, 122, 122, 153, 181, 181, 203, 210, 210, 215, 340, 459, 459, 489, 616, 641], "ζ = 1/2*": [-42, -42, -30, 63, 63, 92, 104, 104, 111, 116, 116, 142, 181, 181, 205, 210, 210, 216, 338, 457, 457, 490, 613, 637], "ζ = 3/4*": [-29, 12, 12, 74, 74, 82, 95, 100, 100, 121, 121, 139, 182, 182, 205, 205, 218, 224, 353, 468, 468, 492, 609, 625], "ζ = 1": [-29, 41, 46, 46, 60, 60, 96, 98, 98, 134, 134, 143, 184, 184, 201, 201, 219, 235, 367, 478, 478, 491, 606, 625]}}, "density_of_states": {"bin_width_cm-1": 40, "percent_of_modes": [5, 9, 17, 10, 10, 15, 0, 1, 2, 1, 0, 5, 7, 1, 3, 4, 2], "percent_imaginary": 8.6}, "mean_frequency_cm-1": null, "zero_point_energy_meV_per_atom": null, "vibrational_entropy_J_per_K_mol_atoms": null, "isochoric_heat_capacity_J_per_K_mol_atoms": null}, "ground_state": {"method": "r²SCAN", "program": "our DFT code", "energy_above_hull_meV_per_atom": 157, "magnetic_order": "ferromagnetic", "kind_of_order_is_decided_in_this_method": false}, "notes_on_the_results": {"notes": ["There are imaginary modes at 4 of the 4 wavevectors that were calculated. The lowest calculated mode is 155i cm⁻¹ at q = (1/2, 0, 1/2). It has 72% of its kinetic energy on F and 28% on Hf, and moves the atoms mostly perpendicular to c. F moves furthest. So the crystal would distort at 0 K, unless zero-point motion prevents it. Heat can make such a structure stable, which harmonic phonons can't show.", "The optical frequencies at Γ are without the shift of the longitudinal modes, which takes none above the highest.", "The sums over the modes don't count as values, since they need every mode to be real. With every imaginary mode, which is 8.6% of all, taken as a real one of the same size, the sums over the zone give a mean frequency of 218 cm⁻¹, a zero-point energy of 40.6 meV per atom, and at 298 K an entropy of 35.5 and a heat capacity of 21.9 J/(K·mol of atoms). The lowest gap in the spectrum runs from 166 to 173 cm⁻¹.", "The forces are those of its calculated ferromagnetic order at 0 K.", "The remaining notes are on the crystal's structure and ground state.", "The crystal's relaxation began in space group Fm-3m with 8 atoms in the primitive cell, and didn't keep that symmetry.", "The magnetic order is undecided, since the lowest states are too close to rank with confidence.", "Without a U, the gap in r²SCAN of a compound with moments on an open d shell can be several times too narrow."]}, "run_times": {"this_property": ["Our DFT code, r²SCAN single point (8 atoms, 8×8×8 k-mesh, spin-polarised): 48 s on 4 vCPUs (Intel Xeon).", "Our DFT code, r²SCAN single point, 24 runs (spin-polarised): from 20 s (8 atoms, 8×8×8 k-mesh) to 1.8 min (16 atoms, 256 k-points) on 16 vCPUs, summing to 24 min.", "Our DFT code, PBEsol+U single point, 5 runs (8 atoms, spin-polarised): from 5 s (45 k-points, light settings) to 12 s (7×7×7 k-mesh) on 4 vCPUs (Intel Xeon), summing to 38 s.", "Our DFT code, PBEsol+U search for the lowest filling of the orbitals, 2 runs (8 atoms, 16 k-points, spin-polarised, light settings): 3 to 6 s each on 4 vCPUs (Intel Xeon).", "Our DFT code, PBEsol+U relaxation (8 atoms, 75 k-points, spin-polarised, 6 steps): 12 s on 4 vCPUs (Intel Xeon).", "Our DFT code, PBEsol+U single point with band energies, 3 runs (8 atoms, 7×7×7 k-mesh, spin-polarised): from 13 s (bands at 37 k-points) to 16 s (bands at 60 k-points) on 4 vCPUs (Intel Xeon), summing to 42 s.", "Our DFT code, PBEsol+U DFPT permittivity and Born charges with their ground state (8 atoms, 144 k-points, further k-points of its own for the field's response, spin-polarised): 30 s on 16 vCPUs (Intel Xeon).", "phonopy, phonon spectrum and thermal properties from given force constants (8 atoms): 2 s on 4 vCPUs (Intel Xeon).", "phonopy, phonon density of states from given force constants (8 atoms): 2 s on 4 vCPUs (Intel Xeon).", "phonopy, phonon dispersion from given force constants (8 atoms): 1 s on 4 vCPUs (Intel Xeon).", "Together these used 6.7 vCPU-hours."]}}